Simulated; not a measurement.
{"formula": "Sc2MgMo", "space_group": "Pmmm", "property": "Bader charges", "method": {"name": "r²SCAN, with Bader's analysis of the density", "program": "our DFT code", "known_error": "In our tests on over 100 crystals, our DFT code's and VASP's mean charges of an element differed by 0.01 e in the median, and by about 0.3 e at most, in perchlorates, where our DFT code's match a calculation with all the electrons."}, "notes": ["A Bader charge is not an oxidation state: in a salt it's usually smaller, and in an alloy it also counts how the atoms share the space.", "Our own script averages the atoms' charges, and gives any maximum of the density on a bond between two like atoms of a non-metal or metalloid to those atoms.", "Electrons between the atoms, as in an electride, count as an atom's unless the density has a maximum there.", "The remaining notes are on the crystal's structure and ground state.", "r²SCAN can give a metal moments that are too large, or that the real one lacks, and can choose the wrong order."], "caution": "The crystal's structure or ground state is in some doubt; see the notes after the results.", "values": {"mean_charges_e": {"Sc": 1.21, "Mg": -0.02, "Mo": -2.41}, "mean_basin_volumes_Å3": {"Sc": 13.8, "Mg": 22.7, "Mo": 34.7}}, "structure": {"cell": {"a": 3.32, "b": 3.389, "c": 7.554}, "sites": [["Sc", "2q", 0, 0, 0.291], ["Mg", "1f", 0.5, 0.5, 0], ["Mo", "1h", 0.5, 0.5, 0.5]], "relaxed_in": "r²SCAN", "starting_structure": "a calculated one from the Alexandria database"}, "ground_state": {"method": "r²SCAN", "program": "our DFT code", "energy_above_hull_meV_per_atom": 114, "magnetic_order": "antiferromagnetic"}, "notes_on_the_results": {"notes": ["The remaining notes are on the crystal's structure and ground state.", "The crystal's structure is within 0.1 Å of space group P4/mmm.", "Against the structure on which the magnetic orders were first compared, the lowest one's relaxation strains the crystal by up to 2.6%."]}, "run_times": {"this_property": ["Our DFT code, r²SCAN single point with Bader charges (8 atoms, 1,360 k-points, spin-polarised): 67 s on 16 vCPUs (Intel Xeon)."]}}